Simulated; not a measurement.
{"series": "Competing phases: rutile TiO₂ with 4 Al for Ti and 4 M for Ti in 8 formula units, in the lowest arrangement found, stress-free", "what_changes": "M", "about": "These values are gathered from the members' own records, and the series may have further members that aren't given here. A pair of members is compared in the methods that have both. The methods disagree on it if two put it in opposite orders, each by more than any stated margin, and it's otherwise too close to tell if one is within that margin. Signs are counted likewise. A percentage is null where the mean size is within the margin. Agreement between methods doesn't show that they're right.", "quantities": [{"quantity": "the anatase phase's energy over the rutile one's, in meV per formula unit", "methods_and_checks": ["DFT in VASP at 0 K, in small ordered cells, from structures that the learned potential PET-MAD proposed. Each functional has its own relaxations, but for HSE06, which is on the r²SCAN+rVV10 structures. Of the checks against measurements that bear on such cells, r²SCAN+rVV10 passed none and missed 1, as the members' records say. A doped cell is one arrangement in one shape of cell, either of which can decide the sign of a change. Every method here puts undoped anatase, brookite and α-PbO₂-type TiO₂ below rutile, though all three are measured to lie above it."], "members": [{"member": "Sb", "note": "As the cell repeats, its added Al and Sb atoms form an endless network of sites under 4.7 Å apart.", "r²SCAN+rVV10": 249.3, "PBEsol": 180.7, "LDA": 227.0, "HSE06": 159.1}, {"member": "Ta", "note": "As the cell repeats, its added Al and Ta atoms form an endless network of sites under 4.7 Å apart.", "r²SCAN+rVV10": 58.2, "PBEsol": 0.4, "LDA": 36.5, "HSE06": -32.1}], "agreement": {"margin": 1.5, "all methods": {"on_each_member's_sign": {"agree": 1, "disagree": 1}, "on_each_pair's_order": {"agree": 1, "disagree": 0}}, "PBEsol against r²SCAN+rVV10": {"on_each_member's_sign": {"agree": 1, "disagree": 0, "too_close_to_tell": 1}, "on_each_pair's_order": {"agree": 1, "disagree": 0}, "mean_difference": -63.2, "mean_absolute_difference_as_percent_of_the_mean_size": 41.1, "mean_absolute_difference_in_changes_between_members_as_percent_of_their_mean_size": 5.7}, "LDA against r²SCAN+rVV10": {"on_each_member's_sign": {"agree": 2, "disagree": 0}, "on_each_pair's_order": {"agree": 1, "disagree": 0}, "mean_difference": -22.0, "mean_absolute_difference_as_percent_of_the_mean_size": 14.3, "mean_absolute_difference_in_changes_between_members_as_percent_of_their_mean_size": 0.3}, "HSE06 against r²SCAN+rVV10": {"on_each_member's_sign": {"agree": 1, "disagree": 1}, "on_each_pair's_order": {"agree": 1, "disagree": 0}, "mean_difference": -90.3, "mean_absolute_difference_as_percent_of_the_mean_size": 58.7, "mean_absolute_difference_in_changes_between_members_as_percent_of_their_mean_size": 0.1}}}, {"quantity": "the α-PbO₂-type phase's energy over the rutile one's, in meV per formula unit", "methods_and_checks": ["DFT in VASP at 0 K, in small ordered cells, from structures that the learned potential PET-MAD proposed. Each functional has its own relaxations, but for HSE06, which is on the r²SCAN+rVV10 structures. Of the checks against measurements that bear on such cells, r²SCAN+rVV10 passed none and missed 1, as the members' records say. A doped cell is one arrangement in one shape of cell, either of which can decide the sign of a change. Every method here puts undoped anatase, brookite and α-PbO₂-type TiO₂ below rutile, though all three are measured to lie above it."], "members": [{"member": "Sb", "note": "As the cell repeats, its added Al and Sb atoms form an endless network of sites under 4.7 Å apart.", "r²SCAN+rVV10": 11.6, "PBEsol": 13.1, "LDA": 1.5, "HSE06": 28.5}, {"member": "Ta", "note": "As the cell repeats, its added Al and Ta atoms form an endless network of sites under 4.7 Å apart.", "r²SCAN+rVV10": -94.4, "PBEsol": -88.1, "LDA": -104.4, "HSE06": -75.0}], "agreement": {"margin": 1.5, "all methods": {"on_each_member's_sign": {"agree": 1, "disagree": 0, "too_close_to_tell": 1}, "on_each_pair's_order": {"agree": 1, "disagree": 0}}, "PBEsol against r²SCAN+rVV10": {"on_each_member's_sign": {"agree": 2, "disagree": 0}, "on_each_pair's_order": {"agree": 1, "disagree": 0}, "mean_difference": 3.9, "mean_absolute_difference_as_percent_of_the_mean_size": 7.4, "mean_absolute_difference_in_changes_between_members_as_percent_of_their_mean_size": 4.5}, "LDA against r²SCAN+rVV10": {"on_each_member's_sign": {"agree": 1, "disagree": 0, "too_close_to_tell": 1}, "on_each_pair's_order": {"agree": 1, "disagree": 0}, "mean_difference": -10.1, "mean_absolute_difference_as_percent_of_the_mean_size": 19.0, "mean_absolute_difference_in_changes_between_members_as_percent_of_their_mean_size": 0.1}, "HSE06 against r²SCAN+rVV10": {"on_each_member's_sign": {"agree": 2, "disagree": 0}, "on_each_pair's_order": {"agree": 1, "disagree": 0}, "mean_difference": 18.2, "mean_absolute_difference_as_percent_of_the_mean_size": 34.2, "mean_absolute_difference_in_changes_between_members_as_percent_of_their_mean_size": 2.4}}}, {"quantity": "the brookite phase's energy over the rutile one's, in meV per formula unit", "methods_and_checks": ["DFT in VASP at 0 K, in small ordered cells, from structures that the learned potential PET-MAD proposed. Each functional has its own relaxations, but for HSE06, which is on the r²SCAN+rVV10 structures. Of the checks against measurements that bear on such cells, r²SCAN+rVV10 passed none and missed 1, as the members' records say. A doped cell is one arrangement in one shape of cell, either of which can decide the sign of a change. Every method here puts undoped anatase, brookite and α-PbO₂-type TiO₂ below rutile, though all three are measured to lie above it."], "members": [{"member": "Sb", "note": "As the cell repeats, its added Al and Sb atoms form an endless network of sites under 4.7 Å apart.", "r²SCAN+rVV10": 144.7, "PBEsol": 119.4, "LDA": 136.2, "HSE06": 115.5}, {"member": "Ta", "note": "As the cell repeats, its added Al and Ta atoms form an endless network of sites under 4.7 Å apart.", "r²SCAN+rVV10": -7.0, "PBEsol": -28.2, "LDA": -19.0, "HSE06": -34.2}], "agreement": {"margin": 1.5, "all methods": {"on_each_member's_sign": {"agree": 2, "disagree": 0}, "on_each_pair's_order": {"agree": 1, "disagree": 0}}, "PBEsol against r²SCAN+rVV10": {"on_each_member's_sign": {"agree": 2, "disagree": 0}, "on_each_pair's_order": {"agree": 1, "disagree": 0}, "mean_difference": -23.2, "mean_absolute_difference_as_percent_of_the_mean_size": 30.7, "mean_absolute_difference_in_changes_between_members_as_percent_of_their_mean_size": 2.7}, "LDA against r²SCAN+rVV10": {"on_each_member's_sign": {"agree": 2, "disagree": 0}, "on_each_pair's_order": {"agree": 1, "disagree": 0}, "mean_difference": -10.2, "mean_absolute_difference_as_percent_of_the_mean_size": 13.5, "mean_absolute_difference_in_changes_between_members_as_percent_of_their_mean_size": 2.3}, "HSE06 against r²SCAN+rVV10": {"on_each_member's_sign": {"agree": 2, "disagree": 0}, "on_each_pair's_order": {"agree": 1, "disagree": 0}, "mean_difference": -28.2, "mean_absolute_difference_as_percent_of_the_mean_size": 37.2, "mean_absolute_difference_in_changes_between_members_as_percent_of_their_mean_size": 1.3}}}]}